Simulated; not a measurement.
{"formula": "Ta3SBr7", "space_group": "Cm", "property": "phonon spectrum", "method": {"name": "harmonic phonons by finite displacements in r²SCAN+rVV10", "program": "The DFT code for the forces and phonopy 4.13 for the interpolation, with our own scripts for the force constants and sums", "known_error": "In our tests of r²SCAN on insulators without moments, the highest optical frequency at Γ, without any longitudinal shift, was typically 1.3% from the measured one (91 crystals) and the entropy at 298 K 1.2% (62), with nine in ten within about 6 and 4%, but one soft polar mode was 30% too low."}, "notes": ["The force constants are from frozen waves at 6 distinct wavevectors, on a superlattice that is at least 14 Å across.", "The LO–TO splitting is from Born charges and ε∞ found by perturbation theory with r²SCAN.", "The optical frequencies at Γ are without the shift of the longitudinal modes.", "The sums over the modes are given whether or not the crystal survives to each temperature, and leave out anharmonicity and thermal expansion.", "An instability between the calculated wavevectors could be missed, as could a weak one to a uniform strain.", "The Debye temperature is that of a Debye spectrum with the same mean frequency, and can lie far from the usual one, which rests on the sound waves.", "The dispersion's lines are in the reciprocal axes of the conventional cell, and run from Γ up to the wave that doubles the primitive cell. A point with * is interpolated, which is least sure for the lowest branches, and can make a real mode imaginary. At ζ = 0 the longitudinal modes have their shift for that direction.", "Wavevectors q are in the reciprocal axes of the conventional cell.", "The values leave out spin–orbit coupling."], "caution": "The crystal's structure or ground state is in some doubt; see the notes after the results.", "values": {"has_imaginary_modes": false, "highest_frequency_cm-1": 424, "optical_frequencies_at_gamma_cm-1": [73, 76, 80, 85, 88, 111, 111, 119, 136, 138, 139, 140, 141, 146, 146, 156, 156, 175, 176, 181, 188, 194, 195, 204, 240, 241, 249, 329, 331, 423], "highest_longitudinal_frequency_at_gamma_cm-1": 424, "frequencies_at_zone_boundary_cm-1": {"q = (0, 0, 1/2)": [19, 20, 40, 72, 72, 81, 88, 92, 110, 111, 121, 133, 138, 139, 139, 140, 145, 147, 155, 156, 175, 175, 181, 188, 195, 196, 203, 241, 241, 253, 329, 332, 424], "q = (1, 0, 1/2)": [42, 50, 60, 71, 73, 85, 95, 98, 104, 106, 120, 123, 125, 132, 143, 145, 147, 155, 155, 166, 167, 168, 176, 191, 202, 204, 208, 234, 238, 245, 329, 330, 421], "q = (1/2, 1/2, 0)": [44, 51, 56, 72, 73, 84, 96, 96, 105, 106, 117, 123, 125, 133, 143, 146, 148, 154, 156, 166, 168, 169, 176, 193, 201, 202, 208, 232, 239, 244, 329, 331, 421], "q = (1/2, 1/2, 1/2)": [47, 54, 63, 71, 74, 84, 96, 96, 105, 106, 119, 120, 125, 133, 144, 145, 147, 155, 156, 166, 166, 169, 175, 193, 201, 201, 208, 232, 239, 246, 329, 331, 421], "q = (1, 0, 0)": [49, 54, 60, 69, 74, 82, 94, 97, 104, 109, 117, 120, 124, 133, 143, 146, 146, 156, 156, 166, 167, 169, 175, 191, 200, 202, 208, 232, 239, 245, 329, 331, 421]}, "dispersion_cm-1": {"(ζ, 0, 0)": {"ζ = 0": [0, 0, 0, 73, 76, 80, 85, 89, 111, 112, 119, 136, 138, 140, 140, 141, 146, 146, 156, 158, 176, 181, 182, 188, 194, 197, 204, 240, 241, 251, 329, 331, 423], "ζ = 1/2*": [30, 34, 54, 70, 75, 78, 89, 93, 107, 108, 116, 131, 133, 135, 142, 143, 144, 151, 158, 162, 172, 175, 180, 191, 197, 200, 204, 236, 240, 248, 329, 331, 422], "ζ = 1": [49, 54, 60, 69, 74, 82, 94, 97, 104, 109, 117, 120, 124, 133, 143, 146, 146, 156, 156, 166, 167, 169, 175, 191, 200, 202, 208, 232, 239, 245, 329, 331, 421]}, "(0, ζ, 0)": {"ζ = 0": [0, 0, 0, 74, 76, 80, 86, 88, 111, 113, 119, 136, 138, 139, 141, 141, 146, 147, 156, 157, 175, 181, 186, 188, 195, 198, 204, 240, 242, 249, 329, 331, 423], "ζ = 1/2*": [39, 55, 64, 73, 75, 82, 88, 95, 106, 111, 113, 119, 126, 136, 145, 147, 149, 152, 156, 162, 166, 174, 175, 197, 198, 202, 206, 234, 238, 244, 329, 331, 421], "ζ = 1": [49, 54, 60, 69, 74, 82, 94, 97, 104, 109, 117, 120, 124, 133, 143, 146, 146, 156, 156, 166, 167, 169, 175, 191, 200, 202, 208, 232, 239, 245, 329, 331, 421]}, "(0, 0, ζ)": {"ζ = 0": [0, 0, 0, 73, 76, 80, 85, 88, 111, 111, 119, 137, 138, 139, 140, 141, 146, 146, 156, 156, 175, 176, 182, 188, 194, 195, 205, 240, 241, 252, 329, 331, 424], "ζ = 1/4*": [13, 14, 28, 72, 74, 81, 88, 89, 111, 111, 120, 136, 138, 139, 139, 141, 146, 146, 156, 156, 175, 175, 181, 188, 195, 195, 204, 240, 241, 253, 329, 331, 424], "ζ = 1/2": [19, 20, 40, 72, 72, 81, 88, 92, 110, 111, 121, 133, 138, 139, 139, 140, 145, 147, 155, 156, 175, 175, 181, 188, 195, 196, 203, 241, 241, 253, 329, 332, 424]}}, "density_of_states": {"bin_width_cm-1": 25, "percent_of_modes": [1, 5, 9, 10, 12, 16, 14, 9, 6, 9, 0, 0, 0, 6, 0, 0, 3]}, "mean_frequency_cm-1": 160, "mean_frequency_by_element_cm-1": {"Ta": 149, "S": 330, "Br": 141}, "debye_temperature_of_the_mean_frequency_K": 308, "widest_gap_cm-1": 88, "branch_groups": [{"branches": 27, "range_cm-1": [0, 208], "kinetic_energy_percent": {"Br": 70, "Ta": 29}}, {"branches": 3, "range_cm-1": [232, 253], "kinetic_energy_percent": {"Br": 70, "Ta": 29}}, {"branches": 2, "range_cm-1": [329, 332], "kinetic_energy_percent": {"S": 85, "Ta": 15}}, {"branches": 1, "range_cm-1": [420, 424], "kinetic_energy_percent": {"S": 90}}], "zero_point_energy_meV_per_atom": 29.8, "vibrational_free_energy_meV_per_atom": {"50 K": 29, "100 K": 25, "200 K": 4, "298 K": -28, "600 K": -169, "1000 K": -415}, "vibrational_entropy_J_per_K_mol_atoms": {"50 K": 4.4, "100 K": 13.0, "200 K": 26.5, "298 K": 35.6, "600 K": 52.5, "1000 K": 65.1}, "isochoric_heat_capacity_J_per_K_mol_atoms": {"50 K": 8.2, "100 K": 16.5, "200 K": 22.0, "298 K": 23.5, "600 K": 24.6, "1000 K": 24.8}, "isochoric_specific_heat_at_298_K_J_per_g_K": 0.228, "mean_on_site_force_constant_N_per_m": {"Ta": 298, "S": 222, "Br": 108}, "rms_displacement_along_one_axis_at_298_K_Å": {"Ta": 0.085, "S": 0.094, "Br": 0.104}, "rms_displacement_along_one_axis_at_0_K_Å": {"Ta": 0.03, "S": 0.046, "Br": 0.043}, "rms_displacement_by_axis_at_298_K_Å": {"Ta": {"a": 0.077, "b": 0.076, "c": 0.09}, "S": {"a": 0.092, "b": 0.091, "c": 0.096}, "Br": {"a": 0.097, "b": 0.097, "c": 0.107}}}, "structure": {"cell": {"a": 12.271, "b": 7.081, "c": 8.775, "beta": 133.88}, "sites": [["Ta", "2a", 0, 0, 0], ["Ta", "4b", 0.2015, 0.2007, 0.0014], ["S", "2a", -0.0016, 0, 0.7253], ["Br", "2a", 0.4367, 0, 0.2709], ["Br", "2a", 0.5209, 0, 0.7766], ["Br", "2a", 0.91, 0, 0.2203], ["Br", "4b", 0.1819, 0.2534, 0.2686], ["Br", "4b", 0.2736, 0.2463, 0.7758]], "relaxed_in": "r²SCAN+rVV10", "starting_structure": "a calculated one from the Materials Project"}, "ground_state": {"method": "r²SCAN+rVV10", "program": "dft", "energy_above_hull_meV_per_atom": 0, "magnetic_order": "none"}, "notes_on_the_results": {"notes": ["The zone's boundary is listed only where a wave doubles the cell. The softest mode there has 49% of its kinetic energy on Ta and 48% on Br, and moves the atoms mostly along b.", "The remaining notes are on the crystal's structure and ground state.", "At its size, the gap in r²SCAN+rVV10 is typically 20 to 40% too narrow, by our tests, and can be under half the real one."]}, "run_times": {"this_property": ["r²SCAN+rVV10 single point, 162 runs: from 8 s (11 atoms, 128 k-points) to 31 s (22 atoms, 64 k-points) on 16 vCPUs (AMD EPYC), summing to 51 min.", "r²SCAN DFPT permittivity and Born charges with their ground state (11 atoms, 100 k-points, further k-points of its own for the field's response): 23 s on 16 vCPUs (AMD EPYC).", "phonopy, phonon spectrum and thermal properties from given force constants (11 atoms): 10 s on 4 vCPUs (Intel Xeon).", "phonopy, phonon density of states from given force constants (11 atoms): 4 s on 4 vCPUs (Intel Xeon).", "phonopy, phonon dispersion from given force constants (11 atoms): 1 s on 4 vCPUs (Intel Xeon).", "Together these used 14 vCPU-hours."]}}